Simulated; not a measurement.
{"formula": "C3H20Cl2N2O5Pt", "space_group": "P-1", "property": "Bader charges", "method": {"name": "r²SCAN+rVV10, with Bader's analysis of the density", "program": "our DFT code", "known_error": "In our tests on over 100 crystals, our DFT code's and VASP's mean charges of an element differed by 0.01 e in the median, and by about 0.3 e at most, in perchlorates, where our DFT code's match a calculation with all the electrons."}, "notes": ["Sites are numbered by element in the order of the structure's list, and are given only where an element's atoms differ by 0.05 e or more.", "A Bader charge is not an oxidation state: in a salt it's usually smaller, and in an alloy it also counts how the atoms share the space.", "Our own script averages the atoms' charges, and gives any maximum of the density on a bond between two like atoms of a non-metal or metalloid to those atoms.", "The values leave out spin–orbit coupling.", "The remaining notes are on the crystal's structure and ground state.", "In a crystal of molecules, the gap in r²SCAN+rVV10 was typically 35 to 45% narrower than by G₀W₀ in our tests."], "values": {"mean_charges_e": {"N": -1.07, "H": 0.34, "Pt": 1.37, "C": 0.29, "O": -1.19, "Cl": -0.47}, "charges_of_unlike_sites_e": {"H1": 0.48, "H2": 0.64, "H3": 0.06, "H4": 0.06, "H5": 0.03, "H6": 0.48, "H7": 0.51, "H8": 0.61, "H9": 0.62, "H10": 0.04, "H11": 0.63, "H12": 0.56, "H13": 0.6, "H14": 0.08, "H15": 0.57, "H16": 0.62, "H17": 0.06, "H18": 0.05, "H19": 0.03, "H20": 0.06, "O1": -1.26, "O2": -1.08, "O3": -1.1, "O4": -1.24, "O5": -1.25}, "mean_basin_volumes_Å3": {"N": 10.1, "H": 4.3, "Pt": 13.3, "C": 9.2, "O": 18.1, "Cl": 30.7}}, "structure": {"cell": {"a": 6.285, "b": 7.955, "c": 13.052, "alpha": 79.04, "beta": 77.01, "gamma": 73.5}, "sites": [["N", "2i", 0.1517, 0.3348, 0.1941], ["N", "2i", 0.1607, 0.2841, 0.6053], ["H", "2i", 0.0254, 0.2862, 0.1813], ["H", "2i", 0.0287, 0.1467, 0.0468], ["H", "2i", 0.055, 0.0547, 0.6811], ["H", "2i", 0.1273, 0.7949, 0.4013], ["H", "2i", 0.1332, 0.0715, 0.5402], ["H", "2i", 0.2126, 0.3951, 0.1205], ["H", "2i", 0.1608, 0.3584, 0.5303], ["H", "2i", 0.1934, 0.7028, 0.9327], ["H", "2i", 0.2312, 0.1746, 0.8954], ["H", "2i", 0.2653, 0.1219, 0.3071], ["H", "2i", 0.241, 0.4347, 0.9238], ["H", "2i", 0.3557, 0.4479, 0.3663], ["H", "2i", 0.4676, 0.4159, 0.955], ["H", "2i", 0.3818, 0.0902, 0.1715], ["H", "2i", 0.3588, 0.3848, 0.7751], ["H", "2i", 0.2137, -0.0199, 0.9298], ["H", "2i", 0.4756, 0.2292, 0.2344], ["H", "2i", 0.4061, 0.1247, 0.6928], ["H", "2i", 0.4778, 0.118, 0.5532], ["H", "2i", 0.4868, 0.3061, 0.6046], ["Pt", "2i", -0.0031, 0.4734, 0.7083], ["C", "2i", 0.047, 0.1446, 0.6071], ["C", "2i", 0.3306, 0.1842, 0.2292], ["C", "2i", 0.3982, 0.203, 0.6151], ["O", "2i", 0.1088, 0.8141, 0.8987], ["O", "2i", 0.2104, 0.4234, 0.3961], ["O", "2i", 0.2106, 0.3734, 0.8121], ["O", "2i", 0.3077, 0.4666, 0.9771], ["O", "2i", 0.2455, 0.0778, 0.9545], ["Cl", "2i", 0.2462, 0.6935, 0.1918], ["Cl", "2i", 0.235, 0.6486, 0.6154]], "relaxed_in": "r²SCAN+rVV10", "starting_structure": "a measured one from the Crystallography Open Database"}, "ground_state": {"method": "r²SCAN+rVV10", "program": "our DFT code", "energy_above_hull_meV_per_atom": 150, "magnetic_order": "none"}, "run_times": {"this_property": ["Our DFT code, r²SCAN+rVV10 single point with Bader charges (66 atoms, 72 k-points): 37 s on 16 vCPUs (AMD EPYC)."]}}